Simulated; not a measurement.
{"formula": "FeInO3", "space_group": "P6_3/mmc", "property": "infrared spectrum", "method": {"name": "r²SCAN+U (U = 2.5 eV on Fe), from the harmonic vibrations at Γ and the Born charges, with those charges from Berry phases, and with the electronic permittivity in HSE06", "program": "dft", "known_error": "In our tests of r²SCAN on 200 measured infrared and Raman lines of 41 crystals, half of the frequencies were within 1.6% and nine in ten within 7%, soft ones worst, but no intensity was compared with a measurement; none of those tests was on a magnet."}, "notes": ["By symmetry, the optical modes are A1g + E1g + 3E2g, seen in Raman spectra alone; 3A2u + 3E1u, seen in infrared spectra alone; and 3B1g + 2B2u + 2E2u, seen in neither.", "Only a few kinds of bond are examined in naming a mode's motion, so it may also stretch others.", "The magnetic order has less symmetry than the atoms, and the modes are averaged over its domains, so any splitting that it causes is left out.", "The lines are at their harmonic, transverse frequencies. Stability away from Γ wasn't calculated. Intensities are areas, averaged over directions and for a mole of the formula as it's written. A relative one has the largest as 100, and is null where symmetry forbids the line. Brackets give the direction of the field that is absorbed. Only the main shares of the kinetic energy are given.", "The remaining notes are on the crystal's structure and ground state.", "In our tests on oxides, the gap in r²SCAN with a U missed measured ones by 0.5 eV on average, and was about as often too wide as too narrow.", "r²SCAN+U can choose the wrong magnetic order, or give one to a crystal that really has none."], "caution": "Some of these results are doubtful; see the notes after them.", "values": {"infrared_active_lines": 6, "strongest_line_cm-1": 362, "its_intensity_km_per_mol": 1527, "total_intensity_km_per_mol": 4007, "highest_polar_longitudinal_frequency_cm-1": 661, "lines": [{"frequency_cm-1": 79, "symmetry": "E2u", "relative_intensity": null, "raman_active": false, "kinetic_energy": "In 86%"}, {"frequency_cm-1": 104, "symmetry": "E2g", "relative_intensity": null, "raman_active": true, "kinetic_energy": "Fe 80%, O 20%"}, {"frequency_cm-1": 128, "symmetry": "E1u (⊥ c)", "relative_intensity": 0, "raman_active": false, "kinetic_energy": "Fe 55%, In 33%"}, {"frequency_cm-1": 152, "symmetry": "B2u", "relative_intensity": null, "raman_active": false, "kinetic_energy": "In 92%"}, {"frequency_cm-1": 188, "symmetry": "B1g", "relative_intensity": null, "raman_active": false, "kinetic_energy": "Fe 60%, O 40%"}, {"frequency_cm-1": 203, "symmetry": "A2u (∥ c)", "relative_intensity": 27, "raman_active": false, "kinetic_energy": "O 60%, In 35%"}, {"frequency_cm-1": 319, "symmetry": "A2u (∥ c)", "relative_intensity": 47, "raman_active": false, "kinetic_energy": "Fe 69%, O 23%", "motion": "stretches Fe–O"}, {"frequency_cm-1": 362, "symmetry": "E1u (⊥ c)", "relative_intensity": 100, "raman_active": false, "kinetic_energy": "O 82%"}, {"frequency_cm-1": 363, "symmetry": "E2g", "relative_intensity": null, "raman_active": true, "kinetic_energy": "O 97%"}, {"frequency_cm-1": 367, "symmetry": "E2u", "relative_intensity": null, "raman_active": false, "kinetic_energy": "O 86%"}, {"frequency_cm-1": 367, "symmetry": "E1g", "relative_intensity": null, "raman_active": true, "kinetic_energy": "O 100%"}, {"frequency_cm-1": 410, "symmetry": "B1g", "relative_intensity": null, "raman_active": false, "kinetic_energy": "O 74%, Fe 26%"}, {"frequency_cm-1": 489, "symmetry": "A2u (∥ c)", "relative_intensity": 31, "raman_active": false, "kinetic_energy": "O 95%"}, {"frequency_cm-1": 540, "symmetry": "E2g", "relative_intensity": null, "raman_active": true, "kinetic_energy": "O 83%, Fe 17%", "motion": "stretches Fe–O"}, {"frequency_cm-1": 540, "symmetry": "E1u (⊥ c)", "relative_intensity": 58, "raman_active": false, "kinetic_energy": "O 83%, Fe 17%", "motion": "stretches Fe–O"}, {"frequency_cm-1": 606, "symmetry": "B2u", "relative_intensity": null, "raman_active": false, "kinetic_energy": "O 92%", "motion": "stretches Fe–O"}, {"frequency_cm-1": 614, "symmetry": "A1g", "relative_intensity": null, "raman_active": true, "kinetic_energy": "O 100%", "motion": "stretches Fe–O"}, {"frequency_cm-1": 654, "symmetry": "B1g", "relative_intensity": null, "raman_active": false, "kinetic_energy": "O 86%", "motion": "stretches Fe–O"}]}, "structure": {"cell": {"a": 3.342, "c": 12.221}, "sites": [["Fe", "2c", "1/3", "2/3", 0.25], ["In", "2a", 0, 0, 0], ["O", "2b", 0, 0, 0.25], ["O", "4f", "1/3", "2/3", 0.0856]], "relaxed_in": "r²SCAN+U (U = 2.5 eV on Fe)", "starting_structure": "a measured one from the Crystallography Open Database"}, "ground_state": {"method": "r²SCAN+U", "program": "dft", "energy_above_hull_meV_per_atom": 11, "magnetic_order": "antiferromagnetic"}, "notes_on_the_results": {"notes": ["The field's k-mesh was a little too coarse. So HSE06's response is corrected by half of the change that PBEsol+U shows from that mesh to a converged one, since HSE06's electronic permittivity changed by about that share in our tests. Uncorrected, the mean electronic permittivity is 4.71. In our tests HSE06's electronic permittivity was 5% below the measured one in MnO, and 7 to 25% below PBEsol+U's in four oxides.", "The Born charges, as means over directions and each element's atoms, are 3.53 for Fe, 3.39 for In and −2.31 for O. A line's dipole needn't follow from the mean Born charges, since their principal values run from −2.96 to −1.48 for O.", "The remaining notes are on the crystal's structure and ground state.", "A non-collinear magnetic order, of which none was calculated, is likely to be lower.", "In its magnetic order, a distortion shifts atoms by up to 0.02 Å, which is averaged out in the structure that is given."]}, "run_times": {"this_property": ["r²SCAN+U finite-difference Γ-point phonons with their ground state (40 atoms, 36 k-points, spin-polarised): 32 min on 16 vCPUs (AMD EPYC).", "r²SCAN+U single point with Berry-phase polarisation, 18 runs (40 atoms, 75 k-points, spin-polarised): 2.5 to 7.7 min each on 16 vCPUs (AMD EPYC), summing to 1.9 h.", "HSE06 single point (40 atoms, 12 k-points, spin-polarised): 49 s on 16 vCPUs (AMD EPYC).", "HSE06 DFPT permittivity and Born charges with their ground state (40 atoms, 12 k-points, spin-polarised): 43 min on 32 vCPUs (AMD EPYC).", "PBEsol+U single point (40 atoms, 24 k-points, spin-polarised): 25 s on 4 vCPUs (AMD EPYC).", "PBEsol+U single point (40 atoms, 80 k-points, spin-polarised): 23 s on 16 vCPUs (AMD EPYC).", "PBEsol+U single point with band energies, 3 runs (40 atoms, 80 k-points, spin-polarised): from 19 s (bands at 6 k-points) to 51 s (bands at 59 k-points) on 16 vCPUs (AMD EPYC), summing to 97 s.", "PBEsol+U DFPT permittivity and Born charges with their ground state (40 atoms, 12 k-points, spin-polarised): 5.8 min on 16 vCPUs (AMD EPYC).", "PBEsol+U DFPT permittivity and Born charges with their ground state (40 atoms, 48 k-points, 192-point k-mesh for the field's response in a reduced basis, spin-polarised): 12 min on 32 vCPUs (AMD EPYC).", "Together these used 70 vCPU-hours."]}}